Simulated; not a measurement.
{"formula": "Y4Ni4In", "space_group": "C2/m", "property": "electric field gradients and quadrupole couplings", "method": {"name": "r²SCAN", "program": "our DFT code", "known_error": "In our tests on 74 crystals, 83 quadrupole couplings of various elements lay typically 10% from the measured ones, and within 25% four times in five, though small ones can be far off."}, "notes": ["The gradients are for atoms at rest. Vzz is the tensor's principal value of largest size. A coupling is the size of eQVzz/h, for the isotope's tabulated quadrupole moment Q (Stone, IAEA, INDC(NDS)-0833, 2021). A site's number counts its element's sites in the structure's order.", "Spin–orbit coupling is left out, which can move the gradients at and beside In. In our tests it moved some heavy elements' by next to nothing, and Bi's in Bi₂Se₃ by over half."], "caution": "Some of these results are doubtful; see the notes after them.", "structure": {"cell": {"a": 10.042, "b": 4.098, "c": 9.39, "beta": 110.37}, "sites": [["Y", "4i", 0.1062, 0, 0.3864], ["Y", "4i", 0.246, 0, 0.8381], ["Ni", "4i", 0.3971, 0, 0.3856], ["Ni", "4i", 0.4563, 0, 0.1626], ["In", "2a", 0, 0, 0]], "relaxed_in": "r²SCAN", "starting_structure": "a guess, made by putting other elements into a known structure and scaling its cell"}, "values": {"sites": {"Y1": {"Vzz_1e21_V_per_m2": -2.69, "asymmetry": 0.76}, "Y2": {"Vzz_1e21_V_per_m2": 5.04, "asymmetry": 0.3}, "Ni1": {"Vzz_1e21_V_per_m2": -2.35, "asymmetry": 0.31, "isotope": "61Ni", "quadrupole_coupling_size_MHz": 9.21, "highest_NQR_line_MHz": 4.68}, "Ni2": {"Vzz_1e21_V_per_m2": 4.37, "asymmetry": 0.03, "isotope": "61Ni", "quadrupole_coupling_size_MHz": 17.1, "highest_NQR_line_MHz": 8.56}, "In": {"Vzz_1e21_V_per_m2": 6.41, "asymmetry": 0.26, "Vzz_axis": "at 85° to its shortest bond (to Ni)", "isotope": "115In", "quadrupole_coupling_size_MHz": 120, "highest_NQR_line_MHz": 19.8}}}, "ground_state": {"method": "r²SCAN", "program": "our DFT code", "energy_above_hull_meV_per_atom": 50, "magnetic_order": "none"}, "notes_on_the_results": {"notes": ["By Löwdin's projections, In's p orbital along the axis of Vzz holds 0.93 electrons, and the two across it 0.90 each on average. These counts move charge from anions to cations, so they compare only between sites with like neighbours, and to about 0.03 electron. In our tests an imbalance of under 0.2 electron followed the gradient poorly.", "The gradient at Ni1 and Ni2 is less sure than the known error says. In our repeats of gradients over 0.3 × 10²¹ V/m² that passed our other checks, our DFT code's and VASP's sizes differed by over a quarter at 17 of 48 sites of Ni and 12 of 44 of Ir, against 4% of all others.", "At Y1, Y2, Ni1 and Ni2, a coarser mesh of k-points may change the gradient by up to a quarter, or by 0.04 × 10²¹ V/m² where it is small."]}, "run_times": {"this_property": ["Our DFT code, r²SCAN single point with electric field gradients, 2 runs (9 atoms): 26 s (1,024 k-points) and 45 s (2,304 k-points) on 16 vCPUs (AMD EPYC).", "Our DFT code, r²SCAN single point (9 atoms, 576 k-points): 18 s on 16 vCPUs (AMD EPYC).", "Together these used 24 vCPU-minutes."]}}